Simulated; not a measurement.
{"formula": "Ca2ZrPt4Ge3", "space_group": "P-4m2", "property": "electric field gradients and quadrupole couplings", "method": {"name": "r²SCAN", "program": "dft", "known_error": "These runs use's own PAW data, which differ from the ground state's."}, "notes": ["The gradients are for atoms at rest. Vzz is the tensor's principal value of largest size. A coupling is the size of eQVzz/h, for the isotope's tabulated quadrupole moment Q (Stone, IAEA, INDC(NDS)-0833, 2021). A site's number counts its element's sites in the structure's order.", "Spin–orbit coupling is left out, which can move the gradients at and beside Pt. In our tests it moved some heavy elements' by next to nothing, and Bi's in Bi₂Se₃ by over half."], "caution": "Some of these results are doubtful; see the notes after them.", "structure": {"cell": {"a": 4.129, "c": 11.288}, "sites": [["Ca", "2g", 0, 0.5, 0.2671], ["Zr", "1a", 0, 0, 0], ["Pt", "1c", 0.5, 0.5, 0.5], ["Pt", "1d", 0, 0, 0.5], ["Pt", "2g", 0, 0.5, 0.849], ["Ge", "1b", 0.5, 0.5, 0], ["Ge", "2g", 0, 0.5, 0.6324]], "relaxed_in": "r²SCAN", "starting_structure": "a calculated one from the Alexandria database"}, "values": {"sites": {"Ca": {"Vzz_1e21_V_per_m2": -0.71, "asymmetry": 0.35, "isotope": "43Ca", "quadrupole_coupling_size_MHz": 0.701, "highest_NQR_line_MHz": 0.148}, "Zr": {"Vzz_1e21_V_per_m2": 3.29, "asymmetry": 0.0, "isotope": "91Zr", "quadrupole_coupling_size_MHz": 14.0, "highest_NQR_line_MHz": 4.2}, "Pt1": {"Vzz_1e21_V_per_m2": -7.6, "asymmetry": 0.0, "Vzz_axis": "along c"}, "Pt2": {"Vzz_1e21_V_per_m2": -5.72, "asymmetry": 0.0, "Vzz_axis": "along c"}, "Pt3": {"Vzz_1e21_V_per_m2": 34.5, "asymmetry": 0.24, "Vzz_axis": "at right angles to c"}, "Ge1": {"Vzz_1e21_V_per_m2": 8.91, "asymmetry": 0.0, "isotope": "73Ge", "quadrupole_coupling_size_MHz": 42.2, "highest_NQR_line_MHz": 7.04}, "Ge2": {"Vzz_1e21_V_per_m2": -6.39, "asymmetry": 0.29, "isotope": "73Ge", "quadrupole_coupling_size_MHz": 30.3, "highest_NQR_line_MHz": 5.01}}}, "ground_state": {"method": "r²SCAN", "program": "dft", "energy_above_hull_meV_per_atom": 83, "magnetic_order": "none"}, "notes_on_the_results": {"notes": ["By Löwdin's projections in the DFT code, Pt1's d orbitals hold 8.98 electrons, and dxy + dx²−y² − (dxz + dyz)/2 − dz² is −0.04, with z along the axis of Vzz; Pt2's d orbitals hold 8.98 electrons, and dxy + dx²−y² − (dxz + dyz)/2 − dz² is −0.04, with z along the axis of Vzz; Pt3's d orbitals hold 8.97 electrons, and dxy + dx²−y² − (dxz + dyz)/2 − dz² is +0.03, with z along the axis of Vzz. These counts move charge from anions to cations, so they compare only between sites with like neighbours, and to about 0.03 electron. A positive imbalance makes Vzz more positive, but uneven p orbitals, which aren't counted, often outweigh it.", "The gradient at Pt1, Pt2 and Pt3 is what is left of large parts that cancel.", "At Ca, Zr, Ge1 and Ge2, a coarser mesh of k-points may change the gradient by up to a quarter, or by 0.04 × 10²¹ V/m² where it is small.", "We haven't compared a gradient at Pt1, Pt2 and Pt3 with measurement, so the known error doesn't cover it."]}, "run_times": {"this_property": ["r²SCAN single point with electric field gradients (10 atoms, 1,960 k-points): 88 s on 4 vCPUs (Intel Xeon).", "r²SCAN single point with electric field gradients on a coarser k-mesh as a check (10 atoms, 968 k-points): 71 s on 4 vCPUs (Intel Xeon).", "r²SCAN single point (10 atoms, 432 k-points): 84 s on 4 vCPUs (Intel Xeon).", "Together these used 16 vCPU-minutes."]}}